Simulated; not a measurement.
{"series": "Ir(acac)(CO)2* → Ir(CO)2* + acac* (acac is acetylacetonate, C5H7O2) on Ir(211)", "what_changes": "the layer that covers the face", "about": "These values are gathered from the members' own records, and the series may have further members that aren't given here. A pair of members is compared in the methods that have both. The methods disagree on it if two put it in opposite orders, each by more than any stated margin, and it's otherwise too close to tell if one is within that margin. Signs are counted likewise. A percentage is null where the mean size is within the margin. Agreement between methods doesn't show that they're right.", "quantities": [{"quantity": "the top above the free molecule, in eV", "methods_and_checks": ["Plane-wave PAW DFT. rev-vdW-DF2 made the structures and vibrations, from starts that learned potentials proposed, and r²SCAN+rVV10, optB88-vdW and RPBE are single points on those structures. optB88-vdW is close kin to rev-vdW-DF2, so their agreement shows little. RPBE has no dispersion, so it binds large fragments too weakly, to the slab and to each other. A star marks what is adsorbed. Energies are electronic, with no zero-point energy unless they say so. PET-MAD ran with D3 dispersion. A covered cell keeps its whole layer, and no barrier to getting through that is counted. Against 15 barriers of small molecules on Ru, Rh, Ir and NiAl, derived from measurements (three are those of functionals that match molecular beams, one of them RPBE), the mean absolute error was 0.41 eV (46% of the mean size) in rev-vdW-DF2, 0.50 (55%) in r²SCAN+rVV10, 0.35 (39%) in optB88-vdW and 0.16 (18%) in RPBE. On average rev-vdW-DF2 put the 7 from the gas 0.56 eV (77%) too low, the 5 splittings on the surface 0.29 eV (31%) too low and the 3 recombinations 0.28 eV (22%) too high. In rev-vdW-DF2, 29 differences between them of over 0.2 eV (0.87 on average) were 58% off, and 86% had the right sign. So rev-vdW-DF2 missed our pass mark (0.2 eV and 25%, with differences under 50% off and 85% right in sign). RPBE met it. Trends between faces are barely tested. No measured case had a halogen, a precursor or a large ligand, or was on Mo or a silicide. That check is of clean faces. Among spectators only two values were checked, water's binding among O on Ru and CO's barrier to burning among O on Rh (with 0.44 of a layer, against the measured 0.5), and the mean absolute error was 0.18 eV (20% of the mean size) in rev-vdW-DF2, 0.33 (37%) in r²SCAN+rVV10, 0.18 (21%) in optB88-vdW and 0.27 (30%) in RPBE. These are too few for a pass."], "members": [{"member": "none", "rev-vdW-DF2": -4.3, "r²SCAN+rVV10": -4.99, "optB88-vdW": -4.21, "RPBE": -2.05}, {"member": "acac*, 3 in the cell, or 1.6 a nm² (acac is acetylacetonate, C5H7O2)", "note": "Its own record lists doubts. ", "rev-vdW-DF2": -3.09, "r²SCAN+rVV10": -3.74, "optB88-vdW": -3.07, "RPBE": 0.08}, {"member": "B*, 4 in the cell, or 2.2 a nm²", "note": "On the lowest proposed path DFT found no saddle, and its start relaxed straight to the products. Its own record lists doubts.", "rev-vdW-DF2": -2.6, "r²SCAN+rVV10": -3.07, "optB88-vdW": -2.53, "RPBE": -0.23}, {"member": "Si*, 4 in the cell, or 2.2 a nm²", "note": "Its own record lists doubts.", "rev-vdW-DF2": -2.63, "r²SCAN+rVV10": -3.3, "optB88-vdW": -2.6, "RPBE": -0.41}, {"member": "Al*, 8 in the cell, or 4.4 a nm²", "note": "On the lowest proposed path DFT found no saddle, and its start relaxed straight to the products. Its own record lists doubts.", "rev-vdW-DF2": -3.8, "r²SCAN+rVV10": -4.49, "optB88-vdW": -3.88, "RPBE": -1.45}, {"member": "H*, 10 in the cell, or 5.5 a nm²", "note": "Its own record lists doubts.", "rev-vdW-DF2": -2.59, "r²SCAN+rVV10": -3.22, "optB88-vdW": -2.47, "RPBE": -0.28}, {"member": "CH3*, 12 in the cell, or 6.6 a nm²", "rev-vdW-DF2": -1.26, "r²SCAN+rVV10": -1.87, "optB88-vdW": -1.3, "RPBE": 2.44}, {"member": "CO*, 14 in the cell, or 7.7 a nm²", "note": "Its own record lists doubts.", "rev-vdW-DF2": -1.78, "r²SCAN+rVV10": -2.49, "optB88-vdW": -1.76, "RPBE": 2.13}, {"member": "NH*, 14 in the cell, or 7.7 a nm²", "note": "Its own record lists doubts.", "rev-vdW-DF2": -1.86, "r²SCAN+rVV10": -2.5, "optB88-vdW": -1.7, "RPBE": 1.05}, {"member": "O*, 14 in the cell, or 7.7 a nm²", "note": "Its own record lists doubts.", "rev-vdW-DF2": -0.6, "r²SCAN+rVV10": -1.41, "optB88-vdW": -0.53, "RPBE": 2.54}], "agreement": {"margin": 0.05, "all methods but RPBE": {"on_each_member's_sign": {"agree": 10, "disagree": 0}, "on_each_pair's_order": {"agree": 41, "disagree": 2, "too_close_to_tell": 2}}, "all methods": {"on_each_member's_sign": {"agree": 5, "disagree": 5}, "on_each_pair's_order": {"agree": 38, "disagree": 5, "too_close_to_tell": 2}}, "r²SCAN+rVV10 against rev-vdW-DF2": {"on_each_member's_sign": {"agree": 10, "disagree": 0}, "on_each_pair's_order": {"agree": 41, "disagree": 0, "too_close_to_tell": 4}, "mean_difference": -0.657, "mean_absolute_difference_as_percent_of_the_mean_size": 26.8, "mean_absolute_difference_in_changes_between_members_as_percent_of_their_mean_size": 7.1}, "optB88-vdW against rev-vdW-DF2": {"on_each_member's_sign": {"agree": 10, "disagree": 0}, "on_each_pair's_order": {"agree": 41, "disagree": 1, "too_close_to_tell": 3}, "mean_difference": 0.046, "mean_absolute_difference_as_percent_of_the_mean_size": 2.9, "mean_absolute_difference_in_changes_between_members_as_percent_of_their_mean_size": 6.4}, "RPBE against rev-vdW-DF2": {"on_each_member's_sign": {"agree": 5, "disagree": 5}, "on_each_pair's_order": {"agree": 39, "disagree": 3, "too_close_to_tell": 3}, "mean_difference": 2.83, "mean_absolute_difference_as_percent_of_the_mean_size": 115.6, "mean_absolute_difference_in_changes_between_members_as_percent_of_their_mean_size": 54.3}}}]}